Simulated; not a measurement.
{"formula": "LaPO4", "space_group": "P2_1/c", "property": "an insulator's quasiparticle gap, as photoemission measures it", "method": {"name": "G₀W₀, starting from the crystal as relaxed in r²SCAN", "program": "dft", "settings": {"start": "PBE"}, "as_run": ["G₀W₀ from PBE, by the DFT code, on the structure that r²SCAN relaxed in the DFT code, with the screening's full dependence on frequency and without spin–orbit coupling or phonons. G₀W₀'s gap includes the effect of the self-energy's off-diagonal terms."], "by_quantity": ["band gap, least direct gap: G₀W₀ from PBE"], "in_general": "One step of many-body perturbation theory corrects a starting functional's band edges for screened exchange and correlation. Excitons, phonons and spin–orbit coupling, which usually lower absorption edges, are left out. Started from r²SCAN it averaged 0.1 eV above 24 simple solids' measured gaps, and started from HSE06 0.3, scattering by 0.2. Those tests extrapolated the basis, where this calculation takes the DFT code's correction for it, and their errors needn't hold where compact d or f levels form a band edge. None of these tests had the self-energy's off-diagonal terms. The DFT code calculates the quasiparticle levels. Our own scripts extrapolate them in k-points, apply the DFT code's correction for the incomplete basis and the effect of its off-diagonal terms, interpolate the corrections onto the crystal's denser bands, and for heavy atoms may estimate spin–orbit coupling from its effect in r²SCAN.", "caveats": ["One step of GW depends on its start. From PBE it usually leaves gaps too narrow, most with shallow filled d levels, or where it more than doubles PBE's gap."]}, "caution": "Some of these results are doubtful; see the notes after them.", "structure": {"cell": {"a": 6.511, "b": 7.098, "c": 8.299, "beta": 126.42}, "sites": [["La", "4e", 0.1818, 0.16, 0.2826], ["P", "4e", 0.3078, 0.6637, 0.1953], ["O", "4e", 0.1172, 0.6694, 0.6194], ["O", "4e", 0.1959, 0.5078, 0.2507], ["O", "4e", 0.3292, 0.6074, 0.0264], ["O", "4e", 0.4187, 0.215, 0.1291]], "relaxed_in": "r²SCAN", "starting_structure": "a measured one from the Crystallography Open Database"}, "values": {"band_gap_by_G₀W₀_from_PBE_in_eV": 8.46, "least_direct_gap_by_G₀W₀_from_PBE_in_eV": 8.57, "excess_of_the_least_direct_gap_over_the_band_gap_by_G₀W₀_from_PBE_in_eV": 0.11}, "notes_on_the_results": {"notes": ["G₀W₀ from PBE, by the DFT code, on the structure that r²SCAN relaxed in the DFT code, with the screening's full dependence on frequency and without spin–orbit coupling or phonons. G₀W₀'s gap includes the effect of the self-energy's off-diagonal terms.", "Band gap by G₀W₀: 8.46 eV, indirect, from the zone-boundary point k = (0.5, 0, 0) to Γ. The least direct gap is 8.57 eV, at Γ. In r²SCAN the conduction-band bottom is at a point near k = (0.32, 0, −0.37), where G₀W₀'s band is too near its own bottom to tell which is lower. Here k is in the reciprocal axes of the conventional cell.", "The off-diagonal terms bring another state to the conduction bottom.", "Convergence: 20 k-points, with the screening and the empty bands cut off at 100 eV, give an unconverged 8.19 eV between the two states that form the edges once the basis is corrected, but before the bands mix. Extrapolating the mesh, from 8 and 20 points, changes that by 0.00 eV. The DFT code's own correction for the incomplete basis, taken from two further runs on that finer mesh, one without it and one with it and with the program's own choice of bands and screening cutoff, changes it by +0.52 eV. The self-energy's off-diagonal terms, which let the bands mix, are from one more run on that mesh, with more bands, and change the gap by −0.25 eV. An edge lies between the mesh's points, where the correction is interpolated. The numerical error is about ±0.26 eV, mostly from the basis. That error's share from the basis isn't measured for this crystal, but is taken as 40% of the correction, and at least 0.25 eV. That of the mixing is taken as 1% of the gap.", "PBE can mix the empty f levels of La with the d levels, which the off-diagonal terms can undo. Any remark on the bands' order is for the states before they mix. The compact f levels of La converge very slowly with the basis in GW, so where they form a band edge, the gap rests on the DFT code's correction for that basis, and may be off by a few tenths of an eV. Spin–orbit coupling narrows r²SCAN's gap by 0.03 eV.", "The self-energy's off-diagonal terms, which G₀W₀ usually leaves out, are included here. They change its band gap by −0.25 eV, and that figure may be off by an amount that isn't measured for this crystal."], "on_the_method": {"caveats": ["PBE can mix the empty f levels of La with the d levels, which the off-diagonal terms can undo. Any remark on the bands' order is for the states before they mix. The compact f levels of La converge very slowly with the basis in GW, so where they form a band edge, the gap rests on the DFT code's correction for that basis, and may be off by a few tenths of an eV.", "The self-energy's off-diagonal terms, which G₀W₀ usually leaves out, are included here. They change its band gap by −0.25 eV, and that figure may be off by an amount that isn't measured for this crystal.", "An edge lies between the mesh's points, where the correction is interpolated. The numerical error is about ±0.26 eV, mostly from the basis. That error's share from the basis isn't measured for this crystal, but is taken as 40% of the correction, and at least 0.25 eV. That of the mixing is taken as 1% of the gap."], "uncertainty_of_the_calculation": {"band gap": "0.26 eV"}}}, "run_times": {"this_calculation": ["G₀W₀@PBE quasiparticle energies with their ground state (24 atoms, 8 k-points, 781 bands, 100 eV screening cutoff): 8.0 min on 4 vCPUs (AMD EPYC).", "G₀W₀@PBE quasiparticle energies with their ground state (24 atoms, 20 k-points, 781 bands, 100 eV screening cutoff): 9.4 min on 16 vCPUs (AMD EPYC).", "G₀W₀@PBE quasiparticle energies without the basis correction, with their ground state (24 atoms, 20 k-points, 781 bands, 100 eV screening cutoff): 2.5 min on 4 vCPUs (Intel Xeon).", "G₀W₀@PBE quasiparticle energies with the basis correction, with their ground state (24 atoms, 20 k-points, 570 bands, 101 eV screening cutoff): 2.9 min on 4 vCPUs (Intel Xeon).", "G₀W₀@PBE quasiparticle energies with the basis correction and off-diagonal terms, with their ground state (24 atoms, 20 k-points, 696 bands, 101 eV screening cutoff): 10 min on 4 vCPUs (Intel Xeon).", "r²SCAN single point with band energies, 2 runs (24 atoms, 36 k-points): 12 s (bands at 2 k-points) and 21 s (bands at 8 k-points) on 4 vCPUs (Intel Xeon).", "r²SCAN+SOC single point with band energies (24 atoms, 36 k-points, with a search for the band edges over many further k-points): 16 min on 16 vCPUs (Intel Xeon).", "Together these used 8.5 vCPU-hours."]}}